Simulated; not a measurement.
{"formula": "Mg2ZnP2", "space_group": "P3m1", "property": "electric field gradients and quadrupole couplings", "method": {"name": "r²SCAN", "program": "dft", "known_error": "In our tests on 74 crystals, 83 quadrupole couplings of various elements lay typically 10% from the measured ones, and within 25% four times in five, though small ones can be far off."}, "notes": ["The gradients are for atoms at rest. Vzz is the tensor's principal value of largest size. A coupling is the size of eQVzz/h, for the isotope's tabulated quadrupole moment Q (Stone, IAEA, INDC(NDS)-0833, 2021). A site's number counts its element's sites in the structure's order.", "The remaining notes are on the crystal's structure and ground state.", "The gap in r²SCAN is typically 20 to 30% too narrow, by our tests."], "structure": {"cell": {"a": 4.015, "c": 6.551}, "sites": [["Mg", "1a", 0, 0, 0], ["Mg", "1b", "1/3", "2/3", 0.3596], ["Zn", "1c", "2/3", "1/3", 0.7272], ["P", "1a", 0, 0, 0.6099], ["P", "1c", "2/3", "1/3", 0.1335]], "relaxed_in": "r²SCAN", "starting_structure": "a calculated one from the Materials Project"}, "values": {"sites": {"Mg1": {"Vzz_1e21_V_per_m2": 0.053, "asymmetry": 0.0, "isotope": "25Mg", "quadrupole_coupling_size_MHz": 0.255, "highest_NQR_line_MHz": 0.077}, "Mg2": {"Vzz_1e21_V_per_m2": 0.143, "asymmetry": 0.0, "isotope": "25Mg", "quadrupole_coupling_size_MHz": 0.689, "highest_NQR_line_MHz": 0.207}, "Zn": {"Vzz_1e21_V_per_m2": 2.68, "asymmetry": 0.0, "Vzz_axis": "along c (towards a neighbouring P)", "isotope": "67Zn", "quadrupole_coupling_size_MHz": 7.9, "highest_NQR_line_MHz": 2.37}, "P1": {"Vzz_1e21_V_per_m2": -2.88, "asymmetry": 0.0}, "P2": {"Vzz_1e21_V_per_m2": 4.07, "asymmetry": 0.0}}}, "ground_state": {"method": "r²SCAN", "program": "dft", "energy_above_hull_meV_per_atom": 15, "magnetic_order": "none"}, "run_times": {"this_property": ["r²SCAN single point with electric field gradients (5 atoms, 450 k-points): 7 s on 4 vCPUs (AMD EPYC)."]}}